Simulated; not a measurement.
{"formula": "Ta2FeB2", "space_group": "P4/mbm", "property": "surface energy and work function", "of": {"face": "(1 1 0)", "terminations": ["half a plane of B, with Ta at 0.60 Å beneath it as cut", "half a plane of B, with Ta2B2 at 0.90 Å beneath it as cut"]}, "method": {"name": "r²SCAN on a slab", "program": "dft", "known_error": "In our r²SCAN tests on four faces of Fe and Ni, work functions were 0.25 to 1.0 eV too low, and Fe's mean surface energy matched measurement; other magnets' are untested."}, "notes": ["The slab was started in the crystal's magnetic order, and no other was tried at the face.", "The surface stress is rough: in our test on one face of a metal, it went from 0.8 to 1.9 N/m with the mesh and the thickness.", "The moments are sizes, for each element's outermost atoms, however deep those lie. Each is within a sphere whose radius is about 0.4 of its atom's shortest bond, so a change in that bond at the face changes the value by that alone.", "The cut leaves half of one plane on each side, and a face that ends in a whole plane can have very different values.", "The slab's two sides differ, so its energy and stress are their means, and any pair of numbers is in the order of the terminations.", "The slab is bare and stoichiometric. A learned potential (PET-OMat) chose its cut and starting positions, from which r²SCAN relaxed it, with its middle held. A reconstruction may have been missed, and no other thickness was tried.", "The values leave out spin–orbit coupling.", "The remaining notes are on the crystal's structure and ground state.", "r²SCAN can give a metal moments that are too large, or that the real one lacks, and can choose the wrong order."], "structure": {"cell": {"a": 5.884, "c": 3.252}, "sites": [["Ta", "4g", 0.1811, 0.6811, 0], ["Fe", "2b", 0, 0, 0.5], ["B", "4h", 0.3916, 0.8916, 0.5]], "relaxed_in": "r²SCAN", "starting_structure": "a calculated one from the Materials Project", "slab": {"atoms": 60, "thickness_A": 12.5, "surface_cell": {"a": 6.5, "b": 8.32, "gamma": 90.0}}}, "values": {"mean_surface_energy_J_per_m2": 3.72, "work_function_eV": [4.6, 4.8], "mean_tensile_surface_stress_averaged_over_directions_N_per_m": 3.7, "outer_atoms_move_out_from_slab_middle_A": [{"B": -0.34}, {"B": -0.14}], "moment_within_spheres_of_topmost_atoms_μB": [{"Fe": 2.31}, {"Fe": 2.0}], "their_moment_within_spheres_in_the_crystal_μB": [{"Fe": 2.19}, {"Fe": 2.19}]}, "ground_state": {"method": "r²SCAN", "program": "dft", "energy_above_hull_meV_per_atom": 0, "magnetic_order": "antiferromagnetic"}, "notes_on_the_results": {"notes": ["The cut breaks 25.9 Ta–B (2.39 Å), 18.5 Ta–Ta (3.01 to 3.05 Å), 14.8 Ta–Fe (2.70 Å), 11.1 Fe–B (2.39 Å) and 1.8 B–B (1.80 Å) bonds per nm², for the two new faces together.", "Another cut of this face gives 3.58 J/m², as the mean of its two sides."]}, "run_times": {"this_property": ["The learned potential PET-OMat, first guess at the structure, which DFT may not use (10 atoms): 10 s on 4 vCPUs (AMD EPYC).", "The learned potential PET-OMat, screening and relaxations of candidate slabs, 3 runs (at most 96 atoms): from 31 s (1 face) to 80 s (11 faces) on 16 vCPUs (Intel Xeon), summing to 2.5 min.", "r²SCAN relaxation in a fixed cell, 5 runs (spin-polarised, cell with vacuum): from 63 s (20 atoms, 84 k-points, 5 steps) to 3.4 min (60 atoms, 30 k-points, 6 steps) on 16 vCPUs (AMD EPYC), summing to 10 min.", "r²SCAN single point, 10 runs (spin-polarised): from 29 s (10 atoms, 1,904 k-points) to 3.6 min (60 atoms, 63 k-points, cell with vacuum) on 16 vCPUs (AMD EPYC), summing to 15 min.", "Together these used 7.3 vCPU-hours.", "These runs were for 5 cuts of its faces together."]}}